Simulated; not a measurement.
{"formula": "YbS", "space_group": "Fm-3m", "property": "the elastic constants, and the bulk, shear and Young's moduli", "method": {"name": "small strains, starting from the crystal as relaxed in BLYP", "program": "our DFT code", "run_in": "BLYP", "as_run": ["Our DFT code strained the relaxed crystal, in BLYP."], "in_general": "The cell is strained slightly along each independent direction, its atoms are relaxed, and the elastic constants are read from the stresses, in the ground state's own method and magnetic order. The moduli are Hill's means for a dense polycrystal at 0 K. They say how a perfect crystal gives at first, and nothing of when it yields or breaks. Our DFT code, VASP or ABINIT gives the forces and stresses, and our own scripts fit the constants to them. Outside our DFT code they also relax the atoms, and they correct VASP's stress for its cutoff."}, "notes": ["Our DFT code strained the relaxed crystal, in BLYP."], "structure": {"cell": {"a": 5.713}, "sites": [["Yb", "4a", 0, 0, 0], ["S", "4b", 0.5, 0.5, 0.5]], "relaxed_in": "BLYP", "starting_structure": "a measured one from the Crystallography Open Database"}, "values": {"bulk_modulus_in_GPa": 53, "shear_modulus_in_GPa": 44, "Young's_modulus_in_GPa": 103}, "notes_on_the_results": {"notes": ["Elastic constants in GPa (atoms relaxed under strains of about 2%): C₁₁ = 131, C₁₂ = 14.5, C₄₄ = 36.4.", "A polycrystal, by Hill's mean: bulk modulus 53.2 GPa, shear modulus 43.9 GPa, Young's modulus 103 GPa, Poisson's ratio 0.18."]}, "run_times": {"this_calculation": ["Our DFT code, BLYP relaxation in a fixed cell for the elastic constants, 2 runs (2 atoms, 20×20×20 k-mesh, 1 step): 5 s each on 16 vCPUs (Intel Xeon)."]}}